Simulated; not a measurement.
{"material": "amorphous Ti₀.₆Ca₀.₄O₁.₆ on monolayer MoS₂", "family": "amorphous insulators on monolayer channels", "design": {"channel": "MoS2", "host": "Ti", "guest": "Ca", "share": 0.4, "nitrogen": 0}, "what": "one periodic stack of amorphous Ti₀.₆Ca₀.₄O₁.₆ and monolayer MoS₂, with two interfaces", "formula": "Ca18Mo12Ti27H8O76S24", "method": "A stack is periodic, with one perfect trigonal prismatic sheet of 12 formula units between the two faces of a film of the insulator. The film was melted and quenched alone by the learned potential PET-MAD, with every mass set to 25 u, and four hydrogens on each face, which extra anions balance (two H₂O in an oxide). Restraints kept it within 21 Å, the anions apart, and each hydrogen on an anion near its face. That potential, with D3's dispersion, laid the sheet on the film and set the stack's height. Then r²SCAN+rVV10 relaxed its atoms for up to about eight steps at Γ, and r²SCAN at one other k-point lined up the sheet and the film's middle by the potentials at their atoms. The insulator's edges are medians over 6 cells of the glass alone, which PET-MAD quenched and r²SCAN relaxed. They are from PBE0 with 1/ε∞ of exact exchange, in one snapshot of PET-MAD's zero-point and 300 K vibrations. The sheet is cut from the 2H crystal, as r²SCAN+rVV10 relaxes that. Its edges are the free sheet's in HSE06, each moved as spin–orbit coupling moves r²SCAN's. The code is our DFT code, but for the crystal, the spin–orbit shifts and the glass's ε∞, which are VASP's.", "check_against_measurements": {"summary": "This method failed its check, against 20 barriers for holes by photoemission on MoS₂ and WS₂ of one or more layers. A change of insulator was 1.31 eV off (root mean square), where 0.5 was allowed and predicting no change gives 1.28. The values were 1.0 eV off, and the worst, one each of TiO₂ and ZnO, 2.5 eV. Three changes of channel on silica were 0.95 eV off, against 0.57. Six conduction edges by internal photoemission were from 0.4 eV too low to 1.4 eV too high. These figures are from before hydrogen was tethered to the anions in the melt. The channel's gap, which the barrier for electrons subtracts, is unchecked, as are the density, the permittivity and the bonds.", "properties": {}}, "caveats": ["The barriers rest on the dipoles of the film's faces, which the potential and the assumed amount of hydrogen set, and the standard errors leave that out. The potential feels no long-range field, and nothing keeps a film unpolarised. So a stack's barriers are for the film's middle, between faces whose own can differ by 2 eV. An insulator that is grown on a sheet may meet it quite differently, and its screening of the sheet's gap isn't included.", "A stack has a gap if r²SCAN gives it over 0.3 eV at its one k-point. The others are averaged in, and the mean is unsound if they are the majority.", "By our own rule, a cell is partly crystallised if its cations' strongest Bragg peak is over half a perfect crystal's. Glassy ones have 0.15 to 0.4 of it, and some lie between.", "The hybrid's gaps of these glasses can miss those of real films by about 2 eV either way. Silica's is 9.9 eV against a measured 8.9 (Afanas'ev and Stesmans, 2000).", "The quick quench leaves defects in some films, such as molecules of water, or silicon with under four anions."], "against_photoemission": "This very pair wasn't compared. In the check's TiO₂ on monolayer MoS₂, the barrier for holes is within 0.1 eV of one group's measured value. In the check's TiO₂ on multilayer MoS₂, the barrier for holes is 2.49 eV above one group's measured value. Those two groups' measurements conflict by about 2.5 eV, once the calculated change with thickness is allowed for. This design may miss by another amount.", "this_stack": {"electron_barrier_ev": 2.143, "hole_barrier_ev": 1.257, "r2scan_gap_at_one_k_point_ev": 1.877}, "mean_of_all_stacks": {"electron_barrier_ev": 2.148, "hole_barrier_ev": 1.252, "percent_with_a_gap": 100.0}, "partly_crystallised": false, "strongest_bragg_peak_of_the_cations": 0.217, "closest_pair_across_without_hydrogen": {"atoms": "S–O", "angstrom": 2.77}, "hydrogens_on_no_anion": 0, "oxygens_with_two_or_more_hydrogens": 0, "quench_ps": 14.7, "structure_from_learned_potential": {"lattice_angstrom": [[11.0, 0.0, 0.0], [-5.5, 9.526, 0.0], [0.0, 0.0, 23.341]], "sites_fractional": [["Mo", 0.1705, 0.691, 0.0635], ["S", 0.8379, 0.3575, 0.9984], ["S", 0.8383, 0.3597, 0.1318], ["Mo", 0.338, 0.0253, 0.0643], ["S", 0.0035, 0.6915, 0.9967], ["S", 0.0063, 0.6935, 0.1296], ["Mo", 0.1714, 0.191, 0.0654], ["S", 0.837, 0.8603, 0.0014], ["S", 0.8411, 0.8583, 0.132], ["Mo", 0.3366, 0.5238, 0.0651], ["S", 0.0035, 0.1908, 0.9992], ["S", 0.0043, 0.1937, 0.1319], ["Mo", 0.5036, 0.8572, 0.0652], ["S", 0.1706, 0.5229, 0.9978], ["S", 0.1704, 0.5261, 0.1313], ["Mo", 0.504, 0.3574, 0.0657], ["S", 0.1719, 0.0261, 0.9976], ["S", 0.1726, 0.0242, 0.1314], ["Mo", 0.6696, 0.6901, 0.0664], ["S", 0.3379, 0.3574, 0.9988], ["S", 0.3378, 0.3585, 0.1322], ["Mo", 0.8372, 0.0261, 0.0665], ["S", 0.5046, 0.6906, 0.999], ["S", 0.502, 0.6902, 0.1319], ["Mo", 0.6709, 0.1921, 0.0656], ["S", 0.3385, 0.8582, 0.9978], ["S", 0.3358, 0.858, 0.1304], ["Mo", 0.8382, 0.5251, 0.0645], ["S", 0.5051, 0.1927, 0.9984], ["S", 0.5036, 0.1906, 0.1318], ["Mo", 0.0075, 0.8592, 0.0643], ["S", 0.6694, 0.5246, 0.999], ["S", 0.672, 0.5243, 0.1323], ["Mo", 0.0042, 0.359, 0.0652], ["S", 0.6718, 0.026, 0.9995], ["S", 0.6688, 0.0245, 0.1325], ["Ti", 0.6547, 0.7407, 0.8246], ["Ca", 0.5728, 0.174, 0.7294], ["O", 0.1599, 0.9577, 0.6079], ["O", 0.7992, 0.1782, 0.372], ["Ti", 0.2124, 0.0731, 0.2917], ["O", 0.8095, 0.9054, 0.7847], ["Ti", 0.5432, 0.0034, 0.6157], ["O", 0.3948, 0.1353, 0.288], ["O", 0.4381, 0.075, 0.6521], ["O", 0.1753, 0.0592, 0.3723], ["O", 0.5975, 0.5919, 0.538], ["O", 0.8342, 0.6103, 0.4677], ["O", 0.0811, 0.277, 0.387], ["O", 0.8426, 0.1298, 0.4738], ["O", 0.1952, 0.8868, 0.8503], ["Ti", 0.7241, 0.8746, 0.7058], ["O", 0.6327, 0.0136, 0.765], ["Ti", 0.2535, 0.0071, 0.6735], ["O", 0.4015, 0.8192, 0.2658], ["Ca", 0.5262, 0.3692, 0.3217], ["O", 0.0852, 0.6498, 0.5565], ["O", 0.9556, 0.6171, 0.2409], ["Ca", 0.2433, 0.3563, 0.6597], ["O", 0.7468, 0.3983, 0.3171], ["O", 0.4907, 0.3261, 0.7594], ["O", 0.2976, 0.4108, 0.7697], ["O", 0.3731, 0.8306, 0.6069], ["Ca", 0.7841, 0.9979, 0.5501], ["Ca", 0.9593, 0.7405, 0.6286], ["O", 0.5901, 0.0422, 0.5447], ["Ca", 0.9653, 0.4626, 0.7986], ["O", 0.1414, 0.8274, 0.7024], ["O", 0.5748, 0.2947, 0.563], ["O", 0.2408, 0.1579, 0.705], ["O", 0.5952, 0.2054, 0.8297], ["O", 0.8812, 0.8426, 0.5552], ["O", 0.874, 0.6711, 0.3552], ["O", 0.9412, 0.8844, 0.4406], ["Ca", 0.4566, 0.6739, 0.4303], ["O", 0.0017, 0.2434, 0.6045], ["Ca", 0.11, 0.625, 0.4434], ["O", 0.1135, 0.8918, 0.2799], ["O", 0.5881, 0.5939, 0.3004], ["Ca", 0.7818, 0.963, 0.3994], ["O", 0.615, 0.3852, 0.4131], ["Ca", 0.107, 0.007, 0.5225], ["O", 0.6781, 0.8302, 0.2408], ["O", 0.9978, 0.6909, 0.7912], ["Ca", 0.8117, 0.7061, 0.2657], ["O", 0.8475, 0.3724, 0.5375], ["O", 0.6732, 0.9064, 0.875], ["O", 0.8556, 0.1885, 0.834], ["O", 0.2436, 0.9145, 0.4939], ["O", 0.7348, 0.5097, 0.623], ["O", 0.3132, 0.3415, 0.3463], ["O", 0.6342, 0.8992, 0.6365], ["Ti", 0.531, 0.4372, 0.5813], ["O", 0.46, 0.0241, 0.4039], ["Ti", 0.3023, 0.2469, 0.7784], ["Ti", 0.793, 0.504, 0.3999], ["O", 0.8652, 0.0683, 0.6971], ["Ti", 0.8431, 0.3062, 0.3129], ["O", 0.8032, 0.4676, 0.8698], ["Ti", 0.9936, 0.8595, 0.3705], ["O", 0.1236, 0.2007, 0.4854], ["Ti", 0.2284, 0.3724, 0.519], ["Ti", 0.7755, 0.7294, 0.4981], ["Ti", 0.372, 0.0396, 0.8419], ["O", 0.0373, 0.4067, 0.2942], ["O", 0.3433, 0.1717, 0.4505], ["O", 0.4772, 0.9704, 0.8758], ["Ti", 0.9072, 0.2479, 0.6653], ["Ca", 0.8688, 0.0448, 0.2505], ["Ti", 0.5343, 0.7227, 0.2862], ["O", 0.0808, 0.1264, 0.7996], ["O", 0.1233, 0.1607, 0.2502], ["O", 0.2218, 0.6457, 0.7883], ["Ca", 0.153, 0.7022, 0.294], ["O", 0.5653, 0.7176, 0.7443], ["Ti", 0.268, 0.7962, 0.5431], ["Ti", 0.1783, 0.7875, 0.7782], ["O", 0.3321, 0.1857, 0.8481], ["Ti", 0.7464, 0.3574, 0.5994], ["O", 0.6492, 0.5733, 0.8105], ["Ti", 0.1953, 0.4305, 0.3314], ["O", 0.3277, 0.5431, 0.2679], ["O", 0.4832, 0.4907, 0.647], ["O", 0.3385, 0.4328, 0.4561], ["O", 0.9014, 0.9244, 0.3254], ["O", 0.7953, 0.7551, 0.8815], ["O", 0.5681, 0.8228, 0.3525], ["Ti", 0.6547, 0.3984, 0.8148], ["Ti", 0.2467, 0.2513, 0.4161], ["Ti", 0.9466, 0.2815, 0.4347], ["O", 0.2421, 0.5823, 0.3722], ["O", 0.7986, 0.7796, 0.6795], ["Ti", 0.2904, 0.9883, 0.4189], ["Ti", 0.9301, 0.13, 0.7767], ["Ca", 0.4512, 0.6711, 0.6106], ["O", 0.9154, 0.4331, 0.4087], ["O", 0.3274, 0.7172, 0.4944], ["Ti", 0.0396, 0.4616, 0.5694], ["O", 0.0774, 0.4173, 0.4914], ["O", 0.7569, 0.4125, 0.7543], ["Ca", 0.6525, 0.5499, 0.7104], ["Ca", 0.9924, 0.888, 0.8299], ["Ca", 0.5797, 0.2037, 0.4749], ["O", 0.3315, 0.3237, 0.5672], ["O", 0.9426, 0.4351, 0.6395], ["O", 0.0015, 0.3095, 0.7349], ["O", 0.2227, 0.4914, 0.581], ["O", 0.7143, 0.1929, 0.6473], ["O", 0.1554, 0.8153, 0.3852], ["O", 0.315, 0.5914, 0.689], ["Ti", 0.6537, 0.0621, 0.8366], ["Ca", 0.5417, 0.0262, 0.3133], ["O", 0.3518, 0.9989, 0.7653], ["O", 0.7558, 0.1675, 0.2619], ["Ti", 0.3557, 0.5989, 0.7602], ["O", 0.6762, 0.8114, 0.4729], ["O", 0.4586, 0.662, 0.8452], ["H", 0.3307, 0.4916, 0.2351], ["H", 0.9096, 0.5205, 0.2286], ["H", 0.1714, 0.2248, 0.2192], ["H", 0.3984, 0.8304, 0.2249], ["H", 0.6035, 0.8758, 0.9049], ["H", 0.4321, 0.7267, 0.8612], ["H", 0.8314, 0.5631, 0.881], ["H", 0.7985, 0.8166, 0.9115]]}, "structure_after_r2scan": {"lattice_angstrom": [[11.0, 0.0, 0.0], [-5.5, 9.526, 0.0], [0.0, 0.0, 23.341]], "sites_fractional": [["Mo", 0.1773, 0.7335, 0.0627], ["S", 0.8457, 0.4005, 0.9966], ["S", 0.8441, 0.4006, 0.1303], ["Mo", 0.3457, 0.0673, 0.0621], ["S", 0.0111, 0.7325, 0.9948], ["S", 0.0126, 0.7363, 0.129], ["Mo", 0.1779, 0.233, 0.0629], ["S", 0.8442, 0.9023, 0.9974], ["S", 0.8481, 0.9013, 0.1293], ["Mo", 0.3435, 0.5662, 0.0631], ["S", 0.0113, 0.2345, 0.9963], ["S", 0.0114, 0.234, 0.1304], ["Mo", 0.511, 0.8999, 0.0624], ["S", 0.177, 0.5661, 0.996], ["S", 0.1779, 0.5683, 0.1305], ["Mo", 0.5115, 0.4001, 0.0637], ["S", 0.1795, 0.0684, 0.9947], ["S", 0.1797, 0.0656, 0.1287], ["Mo", 0.6773, 0.7332, 0.0637], ["S", 0.3449, 0.3999, 0.9963], ["S", 0.3439, 0.3995, 0.1304], ["Mo", 0.8446, 0.0686, 0.0633], ["S", 0.5106, 0.732, 0.9963], ["S", 0.5094, 0.7327, 0.1296], ["Mo", 0.6782, 0.2339, 0.0631], ["S", 0.3439, 0.8992, 0.9957], ["S", 0.3446, 0.9006, 0.1293], ["Mo", 0.8455, 0.5678, 0.0632], ["S", 0.5129, 0.2354, 0.9957], ["S", 0.5111, 0.2327, 0.13], ["Mo", 0.0136, 0.9011, 0.0615], ["S", 0.6773, 0.5665, 0.9968], ["S", 0.6792, 0.5676, 0.1308], ["Mo", 0.0113, 0.4007, 0.0638], ["S", 0.6786, 0.0683, 0.9959], ["S", 0.6762, 0.066, 0.13], ["Ti", 0.6502, 0.7335, 0.825], ["Ca", 0.5732, 0.1653, 0.7316], ["O", 0.1587, 0.9444, 0.6071], ["O", 0.7957, 0.1649, 0.3763], ["Ti", 0.2103, 0.063, 0.2917], ["O", 0.8046, 0.892, 0.785], ["Ti", 0.5401, 0.9937, 0.6161], ["O", 0.3924, 0.1219, 0.2885], ["O", 0.4379, 0.0668, 0.6541], ["O", 0.1719, 0.0455, 0.3721], ["O", 0.6055, 0.5752, 0.5343], ["O", 0.8469, 0.6006, 0.4657], ["O", 0.0801, 0.2656, 0.3867], ["O", 0.8489, 0.1119, 0.4762], ["O", 0.1911, 0.8741, 0.8512], ["Ti", 0.7255, 0.8659, 0.706], ["O", 0.6582, 0.0264, 0.7697], ["Ti", 0.2507, 0.9949, 0.673], ["O", 0.3937, 0.7982, 0.2657], ["Ca", 0.5263, 0.3526, 0.3235], ["O", 0.0868, 0.6368, 0.5574], ["O", 0.9543, 0.6062, 0.2353], ["Ca", 0.2466, 0.3447, 0.6583], ["O", 0.7494, 0.3857, 0.3165], ["O", 0.4835, 0.3135, 0.7607], ["O", 0.2924, 0.3991, 0.7703], ["O", 0.3693, 0.8219, 0.6089], ["Ca", 0.7653, 0.9666, 0.5478], ["Ca", 0.9572, 0.7257, 0.6288], ["O", 0.5844, 0.0275, 0.5443], ["Ca", 0.9576, 0.4561, 0.8036], ["O", 0.138, 0.8181, 0.7033], ["O", 0.576, 0.2827, 0.5628], ["O", 0.2365, 0.1432, 0.706], ["O", 0.5899, 0.1974, 0.8334], ["O", 0.8793, 0.8252, 0.5538], ["O", 0.8784, 0.6575, 0.3526], ["O", 0.9393, 0.8707, 0.4394], ["Ca", 0.4541, 0.665, 0.4303], ["O", 0.0129, 0.2479, 0.6088], ["Ca", 0.1054, 0.614, 0.4463], ["O", 0.114, 0.8818, 0.2795], ["O", 0.5854, 0.5764, 0.2997], ["Ca", 0.7815, 0.9494, 0.3991], ["O", 0.62, 0.3738, 0.4135], ["Ca", 0.1038, 0.9943, 0.5223], ["O", 0.6753, 0.8116, 0.2395], ["O", 0.9929, 0.6822, 0.792], ["Ca", 0.8089, 0.6906, 0.2651], ["O", 0.8505, 0.3587, 0.5383], ["O", 0.669, 0.8976, 0.8764], ["O", 0.8561, 0.183, 0.8433], ["O", 0.2394, 0.902, 0.4933], ["O", 0.733, 0.4968, 0.6241], ["O", 0.3093, 0.3256, 0.3441], ["O", 0.6314, 0.8903, 0.6374], ["Ti", 0.5346, 0.4269, 0.5806], ["O", 0.4582, 0.0086, 0.4036], ["Ti", 0.2928, 0.2325, 0.7792], ["Ti", 0.7982, 0.4914, 0.3985], ["O", 0.867, 0.0605, 0.6977], ["Ti", 0.8425, 0.2897, 0.3155], ["O", 0.7935, 0.465, 0.8719], ["Ti", 0.9934, 0.8471, 0.3692], ["O", 0.1277, 0.1905, 0.4841], ["Ti", 0.233, 0.3633, 0.5182], ["Ti", 0.7801, 0.715, 0.4953], ["Ti", 0.3689, 0.0259, 0.843], ["O", 0.0348, 0.3967, 0.2946], ["O", 0.3457, 0.1605, 0.4482], ["O", 0.4751, 0.9603, 0.8785], ["Ti", 0.9055, 0.2405, 0.6679], ["Ca", 0.8646, 0.0269, 0.2498], ["Ti", 0.5313, 0.7059, 0.2859], ["O", 0.0697, 0.1181, 0.7984], ["O", 0.1157, 0.1464, 0.2496], ["O", 0.216, 0.6339, 0.7894], ["Ca", 0.1441, 0.6868, 0.2944], ["O", 0.5601, 0.7118, 0.7442], ["Ti", 0.2666, 0.786, 0.5438], ["Ti", 0.1743, 0.7763, 0.779], ["O", 0.3198, 0.1676, 0.8477], ["Ti", 0.7471, 0.346, 0.5996], ["O", 0.6416, 0.5651, 0.8106], ["Ti", 0.1926, 0.419, 0.3324], ["O", 0.3291, 0.5255, 0.2675], ["O", 0.4846, 0.4842, 0.6456], ["O", 0.3404, 0.423, 0.4543], ["O", 0.899, 0.9098, 0.3243], ["O", 0.7941, 0.7489, 0.8818], ["O", 0.5676, 0.8091, 0.3513], ["Ti", 0.6447, 0.3894, 0.8161], ["Ti", 0.2468, 0.2393, 0.4156], ["Ti", 0.9472, 0.2662, 0.4373], ["O", 0.2405, 0.5717, 0.3723], ["O", 0.7961, 0.768, 0.6792], ["Ti", 0.2887, 0.9746, 0.4181], ["Ti", 0.9155, 0.1212, 0.7797], ["Ca", 0.4451, 0.6611, 0.6143], ["O", 0.9192, 0.4207, 0.4078], ["O", 0.3287, 0.709, 0.4952], ["Ti", 0.0413, 0.446, 0.5716], ["O", 0.0785, 0.4043, 0.4922], ["O", 0.7499, 0.4031, 0.757], ["Ca", 0.6483, 0.5389, 0.7106], ["Ca", 0.9912, 0.8821, 0.8292], ["Ca", 0.5758, 0.19, 0.4746], ["O", 0.3349, 0.313, 0.5661], ["O", 0.9413, 0.4272, 0.6407], ["O", 0.9812, 0.2995, 0.7406], ["O", 0.2298, 0.4846, 0.5794], ["O", 0.713, 0.1827, 0.6476], ["O", 0.1543, 0.8024, 0.3846], ["O", 0.306, 0.5748, 0.6901], ["Ti", 0.6579, 0.0643, 0.8425], ["Ca", 0.5353, 0.0069, 0.3129], ["O", 0.3554, 0.982, 0.7673], ["O", 0.7536, 0.1481, 0.2655], ["Ti", 0.3502, 0.5868, 0.7613], ["O", 0.6756, 0.7961, 0.4719], ["O", 0.4527, 0.653, 0.8457], ["H", 0.3519, 0.4604, 0.2494], ["H", 0.9036, 0.5052, 0.2342], ["H", 0.1631, 0.2219, 0.2225], ["H", 0.3897, 0.806, 0.2246], ["H", 0.5929, 0.8634, 0.9038], ["H", 0.4232, 0.7158, 0.8613], ["H", 0.8186, 0.5609, 0.8812], ["H", 0.7959, 0.8132, 0.9106]]}, "definitions": "The barrier for holes is the channel's valence edge less the insulator's, and that for electrons is the insulator's conduction edge less the channel's. By our own rule, the glass's valence edge passes over one filled level for every 20 anions, which in oxides usually puts it 0.2 to 0.7 eV under the highest, and with nitrogen can put it further. Its conduction edge passes over up to as many empty levels that are spread over fewer than ten atoms.", "run_times": ["r²SCAN and HSE06 on the channel in our DFT code, 2 runs (3 to 12 atoms): 8 to 30 s each on 16 vCPUs (AMD EPYC, Intel Xeon).", "melt, quench and vibrations of the glass with PET-MAD, 6 runs (104 atoms): 1,650 to 1,858 s each on 4 vCPUs (AMD EPYC).", "r²SCAN relaxation of the glass in our DFT code, 6 runs (104 atoms): 216 to 1,390 s each on 16 vCPUs (AMD EPYC, Intel Xeon).", "levels of the glass in our DFT code, once with HSE06 and twice with dielectric-dependent PBE0, 6 runs (104 atoms): 281 to 527 s each on 16 vCPUs (AMD EPYC, Intel Xeon).", "melt and quench of the film with PET-MAD, 16 runs (129 atoms): 1,978 to 2,831 s each on 4 vCPUs (AMD EPYC).", "relaxation of the sheet on the film with PET-MAD and D3, 16 runs (165 atoms): 422 to 698 s each on 4 vCPUs (AMD EPYC).", "r²SCAN+rVV10 relaxation of the stack in our DFT code, 15 runs (165 atoms): 76 to 164 s each on 16 vCPUs (AMD EPYC, Intel Xeon).", "r²SCAN+rVV10 relaxation of the stack in our DFT code, with no result as it stopped with an error, 2 runs: 243 to 334 s each on 16 vCPUs (AMD EPYC)."]}